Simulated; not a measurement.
{"molecule": "GaH(PH3)", "what": "The cross section and rate for the ionisation of hydrido(phosphine)gallium by electrons, with its polarisability, in the gas", "formula": "H4GaP", "ligands": {"PH3": "phosphine"}, "about": "Each species is calculated as one molecule in vacuum, in its lowest form found. Molecules are chosen to fill series, and some have never been made.", "series": ["The ions of MH(PH3), in the gas", "The ions of Ga(PH3)X, in the gas", "The ions of GaHL (L neutral), in the gas", "The ions of GaHₙ(PH3), in the gas"], "method": {"structure": "The lowest form found of the neutral, a singlet, from starts that the learned potential OrbMol-v2 proposed. It was relaxed in ωB97X-D3(BJ), in PySCF.", "cross_section": "The binary-encounter-Bethe (BEB) model of Kim and Rudd (Phys. Rev. A 50, 3954), a formula with no fitted constant, on the binding and kinetic energies of Hartree–Fock orbitals from PySCF 2.15.1. Those are in def2-TZVP. The level with the largest share (99%) of the orbital that ωB97X-D3(BJ)'s ion lacks is moved to ωB97M-V's vertical ionisation energy, as is any that lies above that, and the others keep Hartree–Fock's energies, which are often too deep. The rates depend strongly on those levels, so they're rougher than the peak. It's the total over all the ions that a collision gives, but leaves out excitation followed by autoionisation. Orbitals of like energies are listed together. Atoms beyond Ne have that basis uncontracted, and SBKJC core potentials, after Huo and Kim (Chem. Phys. Lett. 319, 576). Ionisation from those cores is left out.", "on_G₀W₀'s_levels": "The same sum, on ωB97X-D3(BJ)'s orbitals in that basis, with their binding energies from PySCF's G₀W₀ (density-fitted, by analytic continuation), and with no level moved. Each estimates a band of the photoelectron spectrum, without spin–orbit coupling, though beyond about 20 eV a real band often breaks up into satellites. Levels that DFT puts deeper than 40 eV only keep DFT's energies, and are marked so. A level's make-up is Löwdin's, in the free atoms' orbitals.", "dipole_and_polarisability": "ωB97M-V without its VV10 term, in PySCF, with all electrons in x2c-TZVPPall and diffuse functions. The polarisability is the electronic part alone, from the dipole in small static fields."}, "checks_against_measurements": ["On 13 measured peak cross sections of main-group molecules (etchants, CO2 and halides of Si, Ga, Ge and Sn), BEB on Hartree–Fock's levels is off by a mean of 1.54 Å² (20.6%), and it misses the limits that were set beforehand (20% in values, 50% in their differences, and 85% of those with the right sign). Its mean signed error is -9.8%, and its largest is 3.71 Å². Its differences between related molecules are 38% off, and 10 of the 11 that are clearly not zero have the right sign. On those 13, BEB on G₀W₀'s levels is off by 22.7%, and misses the limits too. On 7 more (alcohols, oxides of nitrogen and C2H2), which are too few to judge, the two are off by 12.5% and 20.6%, or 16.1% and 19.5% with a rough value for SiMe4.", "The rates, and the cross sections away from the peak, aren't checked.", "On 240 measured photoelectron bands up to 20 eV, of 50 small closed-shell molecules with no metal (matched in order), G₀W₀ is off by a mean of 0.24 eV (1.6%) and at most 1.0 eV, which passes the limit of 3% that was set beforehand. On 58 measured first bands of closed shells, many with heavy atoms, G₀W₀ is off by a mean of 0.15 eV (1.3%) and at most 0.5 eV, which passes the limit of 3% that was set beforehand. Radicals' aren't checked.", "On 16 measured polarisabilities (of hydrides, halides, three metallocenes and OsO4), ωB97M-V is off by a mean of 0.31 Å³ (3.6%), which passes the limit of 6% that was set beforehand, as do its trends. It had no case like this one, so this counts as unchecked."], "vertical_ionisation_energy_eV": {"ωB97M-V": 7.8, "PBE0-D3(BJ)": 7.67, "r²SCAN-D4": 7.65, "B2GP-PLYP-D3(BJ)": 7.69, "CCSD(T)": 7.83}, "Hartree–Fock_orbitals_[binding_eV,kinetic_eV,electrons]": [[7.5, 17.0, 2, "moved to the ionisation energy"], [10.5, 17.9, 2], [14.3, 15.4, 2], [15.2, 16.3, 4], [24.1, 10.3, 2], [30.9, 352.6, 10], [122.1, 166.7, 6], [178.2, 88.7, 2]], "BEB_cross_section_Å²": {"8 eV": 0.0653, "10 eV": 0.764, "12 eV": 1.62, "15 eV": 2.83, "20 eV": 5.04, "30 eV": 7.54, "50 eV": 9.05, "70 eV": 9.02, "100 eV": 8.38, "200 eV": 6.34, "500 eV": 3.72, "1000 eV": 2.3}, "its_peak": {"eV": 58, "Å²": 9.13}, "BEB_rate_coefficient_for_Maxwellian_electrons_m³_per_s": {"kT = 2 eV": {"value": 8.5e-16, "with_the_methods'_highest_and_lowest_ionisation_energies": [8.4e-16, 9.3e-16]}, "kT = 3 eV": {"value": 4.6e-15, "with_the_methods'_highest_and_lowest_ionisation_energies": [4.5e-15, 4.9e-15]}, "kT = 5 eV": {"value": 2.1e-14, "with_the_methods'_highest_and_lowest_ionisation_energies": [2.1e-14, 2.2e-14]}, "kT = 10 eV": {"value": 8.4e-14, "with_the_methods'_highest_and_lowest_ionisation_energies": [8.3e-14, 8.6e-14]}}, "on_G₀W₀'s_levels": {"G₀W₀_levels_[binding_eV,kinetic_eV,electrons,make-up]": [[7.7, 19.0, 2, "41% Ga 4p, 31% Ga 4s"], [10.2, 19.0, 2, "45% P 3p, 22% H 1s"], [13.6, 16.6, 2, "35% H 1s, 31% P 3p"], [14.4, 16.3, 4, "44% H 1s, 42% P 3p"], [21.5, 11.7, 2, "56% P 3s, 37% H 1s"], [25.4, 354.2, 10, "100% Ga 3d"], [104.3, 165.7, 6, "100% Ga 3p", "DFT's"], [155.1, 88.0, 2, "100% Ga 3s", "DFT's"]], "BEB_cross_section_Å²": {"8 eV": 0.0843, "10 eV": 0.76, "12 eV": 1.65, "15 eV": 2.99, "20 eV": 5.32, "30 eV": 8.04, "50 eV": 9.66, "70 eV": 9.63, "100 eV": 8.96, "200 eV": 6.82, "500 eV": 4.04, "1000 eV": 2.51}, "its_peak": {"eV": 58, "Å²": 9.74}, "BEB_rate_coefficient_for_Maxwellian_electrons_m³_per_s": {"kT = 2 eV": 8.7e-16, "kT = 3 eV": 4.8e-15, "kT = 5 eV": 2.2e-14, "kT = 10 eV": 8.9e-14}, "agreement": "Its first level, at 7.74 eV, is 1% below ωB97M-V's vertical ionisation energy. Its peak is 7% above that on Hartree–Fock's levels, and its rate at kT = 3 eV is 4% above theirs."}, "in_ωB97M-V": {"dipole_moment_D": 2.15, "mean_polarisability_Å³": 11.2}, "atoms_in_ωB97X-D3(BJ)_Å": "Ga 0.000 0.000 0.000; H -0.966 -1.282 0.541; P -1.774 0.936 1.914; H -3.121 0.554 1.751; H -1.546 0.245 3.121; H -2.026 2.201 2.491", "run_times": ["ωB97X-D3(BJ) relaxations of a neutral species, with its vibrations, and its single points in four functionals and with spin–orbit coupling, and its ions at that structure, its Hartree–Fock orbitals and its dipole in small fields, in PySCF (6 atoms): 260 s on 4 vCPUs (AMD EPYC).", "a repeat of a neutral's Hartree–Fock orbitals, in PySCF (6 atoms): 7 s on 16 vCPUs (AMD EPYC).", "ωB97X-D3(BJ) single points of a neutral and its cation, with the neutral's Hartree–Fock orbitals and G0W0 levels, in PySCF (6 atoms): 29 s on 4 vCPUs (AMD EPYC)."]}